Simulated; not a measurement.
{"formula": "ZrCl4", "space_group": "P2/c", "property": "relaxed structure and ground state", "method": {"name": "rev-vdW-DF2", "program": "VASP 6.6.1", "in_general": "The crystal is relaxed with density functional theory in VASP, a plane-wave PAW code, using rev-vdW-DF2, a nonlocal van der Waals functional, with spin. DFT starts from a learned potential's guess (PET-MAD or PET-OMat) where that lies near the starting structure, and from the starting structure too where the guess goes far. A few collinear magnetic orders are tried wherever a moment survives, and the relaxation keeps the starting symmetry unless such an order lowers it. All this is at 0 K, for perfectly ordered crystals, without zero-point energy, spin–orbit coupling or a Hubbard U. VASP gives the energies, forces and stresses, and our own optimiser moves the atoms and the cell, with the stress corrected for the finite cutoff.", "caveats": ["A structure of 1931 has it as cubic. This is the accepted monoclinic one, with chains of octahedra."]}, "structure": {"cell": {"a": 6.32, "b": 7.394, "c": 6.216, "beta": 108.86}, "sites": [["Zr", "2e", 0, 0.1665, 0.25], ["Cl", "4g", 0.2304, 0.1087, 0.9965], ["Cl", "4g", 0.2572, 0.3668, 0.4846]], "relaxed_in": "rev-vdW-DF2", "starting_structure": "a measured one from the Crystallography Open Database", "before_relaxation": {"space_group": "P2/c", "cell": {"a": 6.361, "b": 7.407, "c": 6.256, "beta": 109.3}, "sites": [["Zr", "2e", 0, 0.1641, 0.25], ["Cl", "4g", 0.2263, 0.1076, 0.9978], ["Cl", "4g", 0.2552, 0.3629, 0.4795]]}}, "values": {"volume_Å3_per_atom": 27.48, "density_g_per_cm3": 2.82, "formation_energy_eV_per_atom": -1.989, "band_gap_eV": 3.49, "least_direct_gap_eV": 3.51, "magnetic_order": "none"}, "measured": ["Measured at an unlisted temperature: a = 6.361 Å, b = 7.407 Å, c = 6.256 Å and β = 109.30° (Krebs, Zeitschrift für anorganische und allgemeine Chemie 378, 263, 1970; COD 1537550). The relaxed volume is 1.2% smaller. In the measured cell, the relaxed fractional coordinates put every atom within 0.05 Å of its measured place."], "notes_on_the_results": {"notes": ["Relaxed ZrCl₄: space group P2/c, 10 atoms in the primitive cell, 27.48 Å³ per atom, 2.82 g/cm³", "Neighbours: Zr has 6 Cl (2 at 2.33, 2 at 2.50 and 2 at 2.68 Å) [ZrCl₆ octahedron, uneven bonds, angles 80 to 101°]. Cl1 has 2 Zr at 2.50 and 2.68 Å (100° apart). Cl2 has 1 Zr at 2.33 Å. The shortest Zr–Zr distance is 3.96 Å.", "The strongest bonds, judged by their lengths, form chains, and the shortest contact between those is Cl–Cl at 3.60 Å.", "Formation energy: −1.989 eV per atom, from hcp Zr (space group P6_3/mmc) and Cl₂ molecules.", "Magnetism: no moments survive from a start with parallel spins.", "Band gap (rev-vdW-DF2): 3.49 eV, indirect, from Γ to a point near k = (0.32, 0.01, −0.48). The least direct gap is 3.51 eV, at a point near k = (0.36, 0.01, −0.43). Here k is in the reciprocal axes of the conventional cell."]}, "run_times": {"this_calculation": ["VASP, rev-vdW-DF2 single point (10 atoms, 16 k-points, spin-polarised, light settings): 52 s on 16 vCPUs (AMD EPYC).", "The learned potential PET-OMat, finite-difference Hessian to precondition DFT's relaxation, 2 runs (10 atoms): 9 to 12 s each on 4 vCPUs (AMD EPYC).", "VASP, rev-vdW-DF2 relaxation, 2 runs (10 atoms): 2.3 min (16 k-points, 5 steps) and 3.3 min (72 k-points, 3 steps) on 16 vCPUs.", "VASP, rev-vdW-DF2 single point with band energies (10 atoms, 45 k-points, bands at 137 k-points): 3.0 min on 16 vCPUs (AMD EPYC).", "Together these used 2.5 vCPU-hours."]}}